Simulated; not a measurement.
{"formula": "Hf4GaSnC2", "space_group": "P-6m2", "property": "electric field gradients and quadrupole couplings", "method": {"name": "r²SCAN", "program": "dft", "known_error": "In our tests on 74 crystals, 83 quadrupole couplings of various elements lay typically 10% from the measured ones, and within 25% four times in five, though small ones can be far off."}, "notes": ["The gradients are for atoms at rest. Vzz is the tensor's principal value of largest size. A coupling is the size of eQVzz/h, for the isotope's tabulated quadrupole moment Q (Stone, IAEA, INDC(NDS)-0833, 2021). A site's number counts its element's sites in the structure's order.", "Spin–orbit coupling is left out, which can move the gradients at and beside Hf and Sn. In our tests it moved some heavy elements' by next to nothing, and Bi's in Bi₂Se₃ by over half."], "caution": "Some of these results are doubtful; see the notes after them.", "values": {"sites": {"Hf1": {"Vzz_1e21_V_per_m2": 10.3, "asymmetry": 0.0, "isotope": "177Hf", "quadrupole_coupling_size_MHz": 840, "highest_NQR_line_MHz": 180}, "Hf2": {"Vzz_1e21_V_per_m2": 7.29, "asymmetry": 0.0, "isotope": "177Hf", "quadrupole_coupling_size_MHz": 594, "highest_NQR_line_MHz": 127}, "Ga": {"Vzz_1e21_V_per_m2": -16.7, "asymmetry": 0.0, "Vzz_axis": "along c", "isotope": "69Ga", "quadrupole_coupling_size_MHz": 68.9, "highest_NQR_line_MHz": 34.5}, "Sn": {"Vzz_1e21_V_per_m2": -29.4, "asymmetry": 0.0}, "C": {"Vzz_1e21_V_per_m2": 0.17, "asymmetry": 0.0}}}, "structure": {"cell": {"a": 3.308, "c": 14.142}, "sites": [["Hf", "2g", 0, 0, 0.3309], ["Hf", "2h", "1/3", "2/3", 0.1566], ["Ga", "1a", 0, 0, 0], ["Sn", "1d", "1/3", "2/3", 0.5], ["C", "2i", "2/3", "1/3", 0.244]], "relaxed_in": "r²SCAN", "starting_structure": "a calculated one from the Open Quantum Materials Database"}, "ground_state": {"method": "r²SCAN", "program": "dft", "energy_above_hull_meV_per_atom": 17, "magnetic_order": "none"}, "notes_on_the_results": {"notes": ["By Löwdin's projections, Ga's p orbital along the axis of Vzz holds 1.07 electrons, and the two across it 0.63 each on average. These counts move charge from anions to cations, so they compare only between sites with like neighbours, and to about 0.03 electron. In our tests such counts followed large changes of a gradient, but not always those of about 10%.", "At Hf1, Hf2, Sn and C, a coarser mesh of k-points may change the gradient by up to a quarter, or by 0.04 × 10²¹ V/m² where it is small."]}, "run_times": {"this_property": ["r²SCAN single point with electric field gradients (8 atoms, 3,750 k-points): 27 s on 16 vCPUs (AMD EPYC).", "r²SCAN single point with electric field gradients (8 atoms, 1,805 k-points): 44 s on 4 vCPUs (AMD EPYC).", "r²SCAN single point (8 atoms, 900 k-points): 41 s on 4 vCPUs (AMD EPYC).", "Together these used 13 vCPU-minutes."]}}